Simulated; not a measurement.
{"formula": "PbCrO4", "space_group": "P2_1/c", "property": "an insulator's quasiparticle gap, as photoemission measures it", "method": {"name": "G₀W₀, starting from the crystal as relaxed in r²SCAN", "program": "dft", "settings": {"start": "PBE"}, "as_run": ["G₀W₀ from PBE, by the DFT code, on the structure that r²SCAN relaxed in the DFT code, with the screening's full dependence on frequency and without spin–orbit coupling or phonons."], "by_quantity": ["band gap, least direct gap: G₀W₀ from PBE"], "in_general": "One step of many-body perturbation theory corrects a starting functional's band edges for screened exchange and correlation. Excitons, phonons and spin–orbit coupling, which usually lower absorption edges, are left out. Started from r²SCAN it averaged 0.1 eV above 24 simple solids' measured gaps, and started from HSE06 0.3, scattering by 0.2. Those tests extrapolated the basis, where this calculation takes the DFT code's correction for it, and their errors needn't hold where compact d or f levels form a band edge. The DFT code calculates the quasiparticle levels. Our own scripts extrapolate them in k-points, apply the DFT code's correction for the incomplete basis, interpolate the corrections onto the crystal's denser bands, and for heavy atoms may estimate spin–orbit coupling from its effect in r²SCAN.", "caveats": ["One step of GW depends on its start. From PBE it usually leaves gaps too narrow, most with shallow filled d levels, or where it more than doubles PBE's gap."]}, "notes": ["G₀W₀ from PBE, by the DFT code, on the structure that r²SCAN relaxed in the DFT code, with the screening's full dependence on frequency and without spin–orbit coupling or phonons."], "caution": "Some of these results are doubtful; see the notes after them.", "values": {"band_gap_by_G₀W₀_from_PBE_in_eV": 3.27, "least_direct_gap_by_G₀W₀_from_PBE_in_eV": 3.32, "excess_of_the_least_direct_gap_over_the_band_gap_by_G₀W₀_from_PBE_in_eV": 0.05}, "structure": {"cell": {"a": 6.804, "b": 7.437, "c": 8.741, "beta": 127.17}, "sites": [["Pb", "4e", 0.1803, 0.1406, 0.2825], ["Cr", "4e", 0.3206, 0.6649, 0.2013], ["O", "4e", 0.1436, 0.6556, 0.6268], ["O", "4e", 0.1937, 0.509, 0.2486], ["O", "4e", 0.3472, 0.5995, 0.0333], ["O", "4e", 0.3983, 0.2114, 0.1125]], "relaxed_in": "r²SCAN", "starting_structure": "a measured one from the Crystallography Open Database"}, "notes_on_the_results": {"notes": ["Band gap by G₀W₀: 3.27 eV, indirect, from a point near k = (0.45, 0, −0.29) to the zone-boundary point k = (0.5, 0, 0). At their nearest, the two edges' k-points lie 0.30 Å⁻¹ apart. The least direct gap is 3.32 eV, at the zone-boundary point k = (0.5, 0, 0). Here k is in the reciprocal axes of the conventional cell.", "In PBE, G₀W₀'s two edge states lie 1.86 eV apart. The quasiparticles' weights Z are 0.74 at the top and 0.72 at the bottom.", "Convergence: 20 k-points, with the screening and the empty bands cut off at 100 eV, give an unconverged 3.61 eV between the final edge states. Extrapolating the mesh, from 8 and 20 points, changes that by −0.03 eV. The DFT code's own correction for the incomplete basis, taken from two further runs on that finer mesh, one without it and one with it and with the program's own choice of bands and screening cutoff, changes those states' separation by −0.32 eV. An edge lies between the mesh's points, where the correction is interpolated. The numerical error is about ±0.25 eV, mostly from the basis. That error's share from the basis isn't measured for this crystal, but is taken as 40% of the correction, and at least 0.25 eV.", "The compact d levels of Cr converge very slowly with the basis in GW, so where they form a band edge, the gap rests on the DFT code's correction for that basis, and may be off by a few tenths of an eV. But its accuracy isn't established for Cr, where the error may be larger. Spin–orbit coupling narrows r²SCAN's gap by 0.07 eV."], "on_the_method": {"caveats": ["The compact d levels of Cr converge very slowly with the basis in GW, so where they form a band edge, the gap rests on the DFT code's correction for that basis, and may be off by a few tenths of an eV. But its accuracy isn't established for Cr, where the error may be larger.", "An edge lies between the mesh's points, where the correction is interpolated. The numerical error is about ±0.25 eV, mostly from the basis. That error's share from the basis isn't measured for this crystal, but is taken as 40% of the correction, and at least 0.25 eV."], "uncertainty_of_the_calculation": {"band gap": "0.25 eV"}}}, "run_times": {"this_calculation": ["G₀W₀@PBE quasiparticle energies with their ground state, 2 runs (24 atoms, 904 bands, 100 eV screening cutoff): 7.2 min (2×2×2 k-mesh) and 15 min (20 k-points) on 16 vCPUs.", "G₀W₀@PBE quasiparticle energies without the basis correction, with their ground state (24 atoms, 20 k-points, 904 bands, 100 eV screening cutoff): 1.9 min on 16 vCPUs (Intel Xeon).", "G₀W₀@PBE quasiparticle energies with the basis correction, with their ground state (24 atoms, 20 k-points, 597 bands, 101 eV screening cutoff): 1.7 min on 16 vCPUs (Intel Xeon).", "r²SCAN single point with band energies, 2 runs (24 atoms, 36 k-points): 17 s (bands at 2 k-points) and 20 s (bands at 5 k-points) on 4 vCPUs (Intel Xeon).", "r²SCAN+SOC single point with band energies (24 atoms, 36 k-points, with a search for the band edges over many further k-points): 20 s on 16 vCPUs (AMD EPYC).", "Together these used 7.0 vCPU-hours."]}}